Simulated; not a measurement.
{"formula": "KTlUO4", "space_group": "I4mm", "property": "refractive index and optical absorption", "method": {"name": "r²SCAN with spin–orbit coupling, by independent particles, with the shift that would give HSE06's gap without the coupling, and without excitons, local fields or phonons", "program": "dft", "known_error": "In our tests it missed 15 measured gaps of compounds of Tl, Pb or Bi by 0.4 eV on average, mostly too low, and eight refractive indices were 4% too high."}, "notes": ["Each transition is smeared by 0.1 eV, which limits how well an onset is placed.", "The remaining notes are on the crystal's structure and ground state.", "Where empty 5f levels set the gap, that in r²SCAN can be far narrower than a hybrid functional's, and we haven't tested it against measurement.", "With spin–orbit coupling a gap in r²SCAN is usually too narrow, so it needn't be nearer the real one than the gap without."], "caution": "Some of these results are doubtful; see the notes after them.", "values": {"refractive_index_at_long_wavelengths": 2.02, "electronic_permittivity": 4.1, "refractive_index_at_589_nm": 2.08, "refractive_index_at_589_nm_by_polarisation": {"across c": 2.07, "along c": 2.1}, "birefringence_at_long_wavelengths": 0.044, "birefringence_at_589_nm": 0.031, "abbe_number": 23, "onset_of_direct_absorption_at_1_per_μm_eV": 3.68, "onset_above_band_gap_eV": 0.54, "onset_of_direct_absorption_at_10_per_μm_eV": 4.38, "direct_absorption_at_589_nm_per_μm": 0, "efficiency_of_an_ideal_solar_cell_0.5_μm_thick_by_direct_absorption_percent": 0.6}, "structure": {"cell": {"a": 4.349, "c": 13.534}, "sites": [["K", "2a", 0, 0, 0], ["Tl", "2a", 0, 0, 0.3055], ["U", "2a", 0, 0, 0.6543], ["O", "2a", 0, 0, 0.5126], ["O", "2a", 0, 0, 0.7971], ["O", "4b", 0, 0.5, 0.1524]], "relaxed_in": "r²SCAN", "starting_structure": "a calculated one from the Alexandria database"}, "ground_state": {"method": "r²SCAN", "program": "dft", "energy_above_hull_meV_per_atom": 16, "magnetic_order": "none"}, "notes_on_the_results": {"notes": ["Every transition is moved up by 1.69 eV, which without the coupling would make the least direct gap 3.83 eV, as in HSE06. The coupling narrows r²SCAN's least direct gap by 0.32 eV, to 1.83 eV, which the shift makes 3.51 eV. It narrows r²SCAN's band gap by 0.52 eV, and the same change turns the 3.66 eV in HSE06 into 3.14 eV.", "Some polarisation reaches 1 per μm at 3.65 eV, and at 3.79 eV all of them do, a spread of 0.14 eV. By axis, it is first reached at 3.65 eV across c and 3.79 eV along c.", "Up to 11 eV, the mean ε₂, smoothed by 0.1 eV, has peaks of 5.1 at 7.2 eV, 6.0 at 8.1 eV and 4.8 at 9.3 eV.", "Sunlight (AM1.5G) offers 1.2 mA/cm² above the band gap of 3.14 eV, of which a film 500 nm thick on a mirror, with no reflection at its front, absorbs 0.2 by direct transitions. With only the radiative loss of a perfect absorber with that gap, a film's efficiency would be 0.6%. With so indirect a gap a real film also absorbs with a phonon's help, as silicon does, and could be far more efficient.", "Without the coupling, by the same functional and shift, absorption would reach 1 per μm at 3.97 eV, which is 0.31 eV above its band gap of 3.66 eV; the index at 589 nm would be 2.08; the Abbe number would be 24.4; a film's efficiency would be 0.1%.", "With an empty 5f shell, the real absorption can begin far under HSE06's gap. UO₃'s begins about 1 eV under it (Wei et al., Chem. Sci. 16, 6744, 2025), and uranyl salts absorb from 2.5 eV (Skrodzki et al., Sci. Rep. 8, 11629, 2018), though our HSE06 gives UO₂F₂ a gap of 5.0 eV. r²SCAN misplaces the f levels of uranium, so the transitions from or to them are unreliable.", "HSE06's own gap with the coupling is 3.00 eV, where this spectrum takes 3.14."]}, "run_times": {"this_property": ["r²SCAN single point (7 atoms, 64 k-points): 7 s on 4 vCPUs (Intel Xeon).", "HSE06 single point with band energies (7 atoms, 64 k-points, bands at 4 k-points): 4.4 min on 16 vCPUs (Intel Xeon).", "r²SCAN+SOC single point with band energies (7 atoms, 64 k-points, with a search for the band edges over many further k-points): 11 s on 16 vCPUs (Intel Xeon).", "r²SCAN+SOC single point with independent-particle optics (7 atoms, 147 k-points, 18,375-point k-mesh for the optics, 76 empty bands): 47 min on 16 vCPUs (Intel Xeon).", "r²SCAN single point with independent-particle optics (7 atoms, 147 k-points, 18,375-point k-mesh for the optics, 68 bands): 2.5 min on 16 vCPUs (Intel Xeon).", "r²SCAN single point with independent-particle optics (7 atoms, 147 k-points, 68 bands, k·p interpolation between the k-points): 33 s on 4 vCPUs (Intel Xeon).", "Together these used 14 vCPU-hours."]}}